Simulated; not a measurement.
{"formula": "Cd3ZnO4", "space_group": "P-43m", "property": "Bader charges", "method": {"name": "r²SCAN, with Bader's analysis of the density", "program": "our DFT code", "known_error": "In our tests on over 100 crystals, our DFT code's and VASP's mean charges of an element differed by 0.01 e in the median, and by about 0.3 e at most, in perchlorates, where our DFT code's match a calculation with all the electrons."}, "notes": ["A Bader charge is not an oxidation state: in a salt it's usually smaller, and in an alloy it also counts how the atoms share the space.", "Our own script averages the atoms' charges, and gives any maximum of the density on a bond between two like atoms of a non-metal or metalloid to those atoms.", "The remaining notes are on the crystal's structure and ground state.", "The gap of an oxide of Zn, Cd, In or tetravalent Sn in r²SCAN is often half the real one."], "caution": "The crystal's structure or ground state is in some doubt; see the notes after the results.", "values": {"mean_charges_e": {"Cd": 1.19, "Zn": 1.28, "O": -1.22}, "mean_basin_volumes_Å3": {"Cd": 17.3, "Zn": 11.1, "O": 14.3}}, "structure": {"cell": {"a": 4.935}, "sites": [["Cd", "3c", 0, 0.5, 0.5], ["Zn", "1a", 0, 0, 0], ["O", "4e", 0.2317, 0.2317, 0.2317]], "relaxed_in": "r²SCAN", "starting_structure": "a calculated one from the Alexandria database"}, "ground_state": {"method": "r²SCAN", "program": "our DFT code", "energy_above_hull_meV_per_atom": 85, "magnetic_order": "none"}, "notes_on_the_results": {"notes": ["The remaining notes are on the crystal's structure and ground state.", "Another structure of this formula, one from Alexandria in space group Pmn2_1, lies 22 meV per atom below the crystal."]}, "run_times": {"this_property": ["Our DFT code, r²SCAN single point with Bader charges (8 atoms, 500 k-points): 9 s on 4 vCPUs (AMD EPYC)."]}}